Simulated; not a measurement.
{"formula": "CsRbCuF6", "space_group": "C2", "property": "relaxed structure and formation energy", "method": {"name": "r²SCAN", "program": "dft", "known_error": "On oxides and halides in our tests, it missed measured formation enthalpies by 0.07 eV per atom and volumes by 1% on average. Its competing phases and elements may have used any of our builds. Put on one zero, their energies agreed within 0.13 meV per atom in nine of ten, but about one magnetic run in fifty ended in another state."}, "notes": ["A learned potential took the relaxation's first steps, and DFT finished it. No distortion of lower symmetry was looked for, except any that an order of spins or orbitals brings, so the crystal may be unstable against one.", "The hull is built from a list of measured and predicted phases of these elements, in the same method. Most of those were relaxed by a learned potential and then loosely by DFT, which in a few left the potential's cell as it was.", "In our tests the cohesive energies of 22 transition metals missed by 0.4 eV per atom on average, and a compound carries its elements' errors in proportion.", "A label such as F1 counts that element's sites, in the structure's order.", "The formation energy is relative to bcc Cs, bcc Rb, fcc Cu and F₂ molecules.", "Our list of phases has no other structure of this formula, so none was compared.", "r²SCAN can choose the wrong magnetic order, or give one to a crystal that really has none."], "caution": "Some of these results are doubtful; see the notes after them.", "values": {"formation_energy_eV_per_atom": -2.126, "energy_above_hull_meV_per_atom": 91, "cohesive_energy_eV_per_atom": 3.3, "band_gap_eV": 0.38, "gap_is_direct": true, "least_direct_gap_eV": 0.38, "density_g_per_cm3": 3.36, "volume_Å3_per_atom": 21.75, "magnetic_order": "ferromagnetic", "kind_of_order_is_decided_in_this_method": false, "net_moment_μB_per_formula_unit": 1.0, "dimensions_of_bonding": 3, "is_polar": true, "nearest_neighbours_Å": {"Cu–F": 1.76, "Rb–F": 2.7, "Cs–F": 2.96}, "neighbours": {"Cs": "6 F (2 at 2.96, 2 at 2.97 and 2 at 3.16 Å)", "Rb": "6 F (2 at 2.70, 2 at 2.72 and 2 at 2.79 Å)", "Cu": "6 F (2 at 1.76 and 4 at 1.86 Å) [CuF₆ octahedron]", "F1": "1 Cu at 1.86 Å, 1 Rb at 2.70 Å and 1 Cs at 2.97 Å", "F2": "1 Cu at 1.86 Å, 1 Rb at 2.72 Å and 1 Cs at 2.96 Å", "F3": "1 Cu at 1.76 Å, 1 Rb at 2.79 Å and 1 Cs at 3.16 Å"}, "shortest_distances_of_other_pairs_Å": {"Rb–Cu": 3.68}, "lowest_mixture_of_other_formulas": [{"formula": "Cs2CuF6", "space_group": "I4/mmm", "share_of_atoms": 0.5, "formation_energy_eV_per_atom": -2.221, "structure_is_from": "the Materials Project"}, {"formula": "Rb2CuF6", "space_group": "I4/mmm", "share_of_atoms": 0.5, "formation_energy_eV_per_atom": -2.212, "structure_is_from": "the Materials Project"}], "energy_above_that_mixture_meV_per_atom": 91}, "structure": {"cell": {"a": 6.405, "b": 11.04, "c": 5.537, "beta": 91.25}, "sites": [["Cs", "2a", 0, 0, 0], ["Rb", "2b", 0, 0.6604, 0.5], ["Cu", "2b", 0, 0.3271, 0.5], ["F", "4c", 0.1232, 0.2068, 0.6908], ["F", "4c", 0.1304, 0.4455, 0.6888], ["F", "4c", 0.2165, 0.3284, 0.3103]], "relaxed_in": "r²SCAN", "before_relaxation": {"source": "a calculated one from the Alexandria database", "space_group": "P312", "cell": {"a": 6.446, "c": 5.539}, "sites": [["Cs", "1a", 0, 0, 0], ["Rb", "1d", "1/3", "2/3", 0.5], ["Cu", "1f", "2/3", "1/3", 0.5], ["F", "6l", 0.4274, 0.0987, 0.6934]]}}, "notes_on_the_results": {"notes": ["The lowest orders that were compared lie within 1 meV per magnetic atom of each other, so in this method the crystal would order only below about 10 K, if at all, unless other pairs of spins couple more strongly.", "The crystal's relaxation began in space group P312 with 9 atoms in the primitive cell, and didn't keep that symmetry.", "The magnetic order is undecided, since the lowest states are too close to rank with confidence.", "The starting structure's symmetry leaves electrons in a partly filled degenerate level, so strains that split it were tried too, and led to this state.", "The band gap is direct, at the zone-boundary point k = (0, 1, 0). Both edges of the gap belong to the majority spin. The valence bands are as high at Γ, to within 0.01 eV. Here k is in the reciprocal axes of the conventional cell.", "Without a U, the gap in r²SCAN of a compound with moments on an open d shell can be several times too narrow."]}, "run_times": {"relaxation_and_ground_state": ["The learned potential PET-MAD, first guess at the structure, which DFT may not use (9 atoms): 15 s on 4 vCPUs (AMD EPYC).", "r²SCAN single point, 13 runs: from 11 s (9 atoms, 150 k-points, light settings) to 30 s (18 atoms, 75 k-points, spin-polarised, light settings) on 4 vCPUs (Intel Xeon), summing to 4.4 min.", "r²SCAN single point, 10 runs (spin-polarised): from 8 s (18 atoms, 96 k-points, light settings) to 2.1 min (36 atoms, 192 k-points) on 16 vCPUs, summing to 6.0 min.", "r²SCAN relaxation, 2 runs (9 atoms, spin-polarised): 25 s (252 k-points, 6 steps) and 96 s (192 k-points, 14 steps) on 16 vCPUs (Intel Xeon).", "r²SCAN single point with band energies, 2 runs (9 atoms, 192 k-points, spin-polarised): 18 s (bands at 20 k-points) and 45 s (bands at 199 k-points) on 16 vCPUs (Intel Xeon).", "Together these used 2.7 vCPU-hours."]}}